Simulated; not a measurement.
{"film": "amorphous InGaZnO₄", "defect": "one added H", "method": "Plane-wave PAW DFT in VASP 6.6.1, with the potentials In_d, Ga_d_GW, Zn, O and H, at 450 eV, in a periodic amorphous cell of about 72 metal atoms, made self-consistent at the one k-point (¼, ¼, ¼). Each run begins with a rough one in PBEsol, which in a charged cell gives a BRMIX warning, as it starts from neutral atoms. Every run is a single point at a structure that r²SCAN relaxed in our DFT code, in a cell that a learned potential had quenched. A defect's structure is a minimum from a search about one site. It needn't be the lowest there, nor its charge the stable one. The cell has one defect for about 100 O, and a uniform background cancels any charge. Its O are matched to the perfect film's by the least movement, which also names any vacant site, and a distance from the defect is from the nearest of that site and its H. The O K edge is the absorption of X-rays by one O's 1s electron, in the dipole approximation, as the mean of three polarisations. The cell is made self-consistent, without spin, with a whole 1s electron or half of one taken from that O and from the cell, in the meta-GGA r²SCAN or LAK. With that density held, the empty levels are found at four special k-points. A line's energy is its level, plus the cost in total energy of the whole hole in the same functional, plus one constant for each method, which puts crystalline ZnO's highest peak at 537.6 eV, the median of seven published spectra, which span 1.1 eV. Lines are Gaussians, 1 eV wide at half height, and there are no vibrations or excitations of a second electron. Everything is for 528 to 548 eV. The edge is where the cross-section first reaches 0.25 Mb, the mean energy is weighted by it, and a peak is a maximum that stands out by 3% of the highest. An initial-state shift is the depth of r²SCAN's 1s level with no hole, less the mean in the perfect cell. For that, the levels of the half of the atoms that lie furthest from the defect are aligned with the perfect cell's. The O is the hydroxyl's, or at a vacancy the one within 4 Å whose level the vacancy changes most, up or down. It's compared with the O at the same site of the perfect film. A film's spectrum would be the mean over all its O. The initial-state shifts aren't corrected for the charged defect's periodic images or background. In, Ga and Zn count as bonded to O within 2.65, 2.35 and 2.5 Å, and to H within 2.45, 2.2 and 2.25, and H to O within 1.3.", "film's_making": "The film is modelled by 8 cubic, periodic and stoichiometric cells of 168 atoms, with no surface and no hydrogen of their own. A learned potential cooled each from a melt, at 10 K/ps from 1,900 to 700 K, at no pressure. r²SCAN relaxed the cells to zero pressure, though a cube keeps a shear stress of about 1 GPa, and aged them: it put a vacancy (neutral, and +2) or a proton at each O, or a hydride beside each metal atom, relaxed, undid that and relaxed again, and kept any form that was over 0.04 eV lower with no O–O or metal–metal bond. A wider search can still find lower ones. A sputtered or ALD film isn't made so, and its structure may differ.", "known_errors": "At three sites in r²SCAN with a whole hole, a 3×3×3 mesh in place of the four k-points changed the cross-section by 1% on average, and moved the edge and peaks by at most 0.1 eV, though a faint peak can come or go. No larger cell was tried, and no second code has repeated a spectrum.", "lab_check": "Six measured peaks of crystalline β-Ga₂O₃, In₂O₃ and Mg(OH)₂ were compared with our nearest ones. On the scale that we had fixed beforehand, from the highest peaks of ZnO and MgO, r²SCAN's with a whole hole were 1.0 eV off on average, or 30% of the peaks' spacing, which misses our bar of 15%. That matched different peaks of MgO, so after seeing the spectra we set the scale here on ZnO alone. On it the miss is 0.5 eV (15%) with a whole hole in either functional, which is no fresh test. Half a hole does as well on the oxides, but gives no separate first peak in the hydroxide. The heights weren't checked, and we found no measured spectrum of a film like these or of a defect.", "series": "O K edges: added H atoms in amorphous InGaZnO₄", "cell": {"name": "cell 3, site 113", "atoms_with_no_defect": "In24 Ga24 Zn24 O96", "side_Å": 12.92, "film's_density_g/cm³": 5.84}, "charge": "+1", "hydrogen_is": "a hydroxyl", "atoms_within_4_Å_of_the_defect_or_described_below,_by_their_numbers_in_this_cell,_xyz_in_Å": "H 168: 0.00 0.00 0.00; O 130: -0.77 -0.22 0.57; O 92: 1.39 -0.24 -1.02; Ga 25: -0.08 -1.40 1.89; Zn 58: 0.15 -0.13 -2.48; O 114: -0.87 1.49 -1.85; In 12: -2.57 -0.30 -0.84; Ga 40: 2.54 1.11 -0.58; O 122: -1.41 -1.33 -2.30; O 133: 2.55 0.96 1.29; In 21: 2.17 -2.13 -0.61; O 125: 0.88 -2.75 1.15; O 113: 1.53 2.68 -0.48; Ga 46: 0.03 3.03 -1.49; O 163: 0.61 -0.51 3.30; In 7: 1.37 2.64 1.77; O 165: -1.85 -1.79 2.45; O 118: -3.68 0.07 0.82; O 135: -0.80 3.12 1.97; Ga 43: -2.92 -0.31 2.39; Ga 32: -1.07 -3.14 -1.92; O 144: 0.76 -3.14 -2.08; O 83: -1.81 -3.45 -0.22", "about_this_form": ["A wider search in r²SCAN has since found a lower form at this site and charge."], "O": "atom 130", "is": "a hydroxyl's O", "neighbours_(and_how_many_O_each_metal_has)": "Ga at 1.90 Å (4 O), In at 2.29 Å (5 O); H at 0.985 Å", "from_the_defect_Å": 0.98, "in_the_perfect_film": "Ga at 1.86 Å (4 O), Ga at 2.04 Å (5 O), In at 2.15 Å (6 O)", "moved_from_there_Å": 0.53, "initial-state_shift_in_r²SCAN_eV": 0.49, "of_which_the_change_from_the_perfect_film_eV": 1.06, "absorption_in_the_perfect_film": {"cross-section_in_Mb_at_every_0.5_eV_from_528_eV": {"r²SCAN, whole hole": "0.00 0.00 0.00 0.00 0.01 0.04 0.12 0.27 0.44 0.64 0.83 0.87 0.95 0.98 0.77 0.61 0.53 0.50 0.56 0.66 0.72 0.70 0.73 0.77 0.69 0.59 0.55 0.53 0.53 0.48 0.38 0.35 0.35 0.30 0.25 0.27 0.31 0.35 0.37 0.37 0.35", "r²SCAN, half a hole": "0.00 0.00 0.00 0.01 0.03 0.07 0.16 0.29 0.43 0.56 0.67 0.80 1.03 1.10 0.91 0.73 0.63 0.63 0.67 0.73 0.73 0.81 0.98 0.98 0.85 0.75 0.67 0.71 0.74 0.62 0.51 0.47 0.39 0.33 0.32 0.33 0.37 0.40 0.42 0.40 0.38", "LAK, whole hole": "0.00 0.00 0.00 0.00 0.01 0.05 0.14 0.29 0.46 0.67 0.83 0.86 0.91 0.92 0.74 0.60 0.52 0.49 0.56 0.64 0.69 0.66 0.70 0.74 0.66 0.58 0.55 0.51 0.50 0.46 0.37 0.34 0.34 0.30 0.26 0.27 0.31 0.34 0.37 0.37 0.35"}, "peaks_in_eV_(and_Mb)": {"r²SCAN, whole hole": "534.3 (1.00), 539.4 (0.78), 547.2 (0.38)", "r²SCAN, half a hole": "534.3 (1.12), 539.2 (1.01), 541.9 (0.74), 547.0 (0.42)", "LAK, whole hole": "534.3 (0.94), 539.4 (0.74)"}, "edge_eV": {"r²SCAN, whole hole": 531.43, "r²SCAN, half a hole": 531.36, "LAK, whole hole": 531.38}, "mean_energy_eV": {"r²SCAN, whole hole": 538.42, "r²SCAN, half a hole": 538.7, "LAK, whole hole": 538.4}}, "absorption_with_the_defect": {"cross-section_in_Mb_at_every_0.5_eV_from_528_eV": {"r²SCAN, whole hole": "0.00 0.00 0.00 0.00 0.00 0.00 0.00 0.00 0.01 0.05 0.15 0.32 0.53 0.71 0.71 0.65 0.80 0.93 0.92 1.00 1.25 1.48 1.34 1.01 0.78 0.70 0.62 0.53 0.46 0.47 0.47 0.42 0.38 0.33 0.33 0.34 0.31 0.27 0.26 0.30 0.34", "r²SCAN, half a hole": "0.00 0.00 0.00 0.00 0.00 0.00 0.00 0.01 0.03 0.08 0.17 0.29 0.42 0.52 0.57 0.62 0.70 0.74 0.73 0.68 0.77 1.02 1.32 1.44 1.38 1.23 1.01 0.79 0.71 0.72 0.70 0.63 0.53 0.48 0.48 0.44 0.36 0.31 0.32 0.36 0.41", "LAK, whole hole": "0.00 0.00 0.00 0.00 0.00 0.00 0.00 0.00 0.01 0.04 0.13 0.30 0.50 0.68 0.72 0.68 0.82 0.96 0.93 0.99 1.23 1.44 1.30 0.99 0.74 0.67 0.61 0.53 0.47 0.46 0.45 0.41 0.38 0.34 0.32 0.33 0.32 0.27 0.25 0.28 0.33"}, "peaks_in_eV_(and_Mb)": {"r²SCAN, whole hole": "534.7 (0.73), 538.5 (1.49)", "r²SCAN, half a hole": "536.7 (0.75), 539.5 (1.44)", "LAK, whole hole": "534.8 (0.73), 538.5 (1.44)"}, "edge_eV": {"r²SCAN, whole hole": 533.31, "r²SCAN, half a hole": 533.35, "LAK, whole hole": 533.38}, "mean_energy_eV": {"r²SCAN, whole hole": 539.31, "r²SCAN, half a hole": 540.03, "LAK, whole hole": 539.32}}, "change_from_the_perfect_film_eV": {"edge": {"r²SCAN, whole hole": 1.88, "r²SCAN, half a hole": 1.98, "LAK, whole hole": 2.0}, "mean energy": {"r²SCAN, whole hole": 0.89, "r²SCAN, half a hole": 1.34, "LAK, whole hole": 0.92}}, "run_times": ["r²SCAN ground state, with core levels and field gradients, in VASP, 2 runs (168 to 169 atoms): 440 to 1,026 s each on 16 vCPUs (AMD EPYC).", "r²SCAN single point with a core hole, and its absorption at that density, in VASP, 2 runs (168 to 169 atoms): 1,592 to 2,116 s each on 16 vCPUs (AMD EPYC, Intel Xeon).", "r²SCAN single point with half a core hole, and its absorption at that density, in VASP, 2 runs (168 to 169 atoms): 2,160 to 2,918 s each on 16 vCPUs (Intel Xeon).", "LAK single point with a core hole, and its absorption at that density, in VASP, 2 runs (168 to 169 atoms): 2,506 to 3,008 s each on 16 vCPUs (AMD EPYC).", "LAK ground state, with core levels and field gradients, in VASP, 2 runs (168 to 169 atoms): 620 to 636 s each on 16 vCPUs (AMD EPYC, Intel Xeon)."]}